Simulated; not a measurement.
{"property": "formation energy and charge levels of a defect in a 2D semiconductor or insulator", "host": "monolayer MoS₂ (2H)", "formula": "MoS2", "defect": "an interstitial of vanadium (V) inside the layer", "symbol": "V_i", "series": ["Interstitials in monolayer MoS₂, with what is put in changing", "Monolayers with V as an interstitial, with the host changing"], "method": "Plane-wave PAW DFT in our DFT code, on a free-standing monolayer that repeats only in its plane, with no symmetry and no vibrations. r²SCAN+rVV10 made 117 rough relaxations in a cell of 48 sites at one k-point, from different sites, remade bonds, random moves and net spins, and from the lowest neutral shapes among 120 relaxations in the learned potential PET-MAD and in another. r²SCAN+rVV10 relaxed the lowest few at each charge in the main cell of 108 sites at Γ, and HSE06, which has no dispersion here, relaxed the lowest few of those, and each charge's shape at the next. r²SCAN+rVV10 also tried HSE06's lowest. rev-vdW-DF2 relaxed only r²SCAN+rVV10's lowest, or failing that HSE06's. Each of these three functionals has its own lattice, which is held. Forces were brought under 0.025 eV/Å. The charges from −2 to +2 were tried. The screened hybrid is a single point on HSE06's structure. It is r²SCAN with a share of exact exchange that follows the sheet's calculated screening, from 6% at short range to 100% at long range. Spin–orbit coupling is only in the values that name it, which are single points with any moment along the normal. Each listed charge's lowest state in the main cell was tested by our DFT code's search for lower electronic states. A charged cell is corrected to a lone defect by our own form of the dielectric-slab correction (after Komsa and others, Phys. Rev. X 4, 031044), with r²SCAN+rVV10's static polarisabilities and the far atoms' potentials.", "lab_check_and_known_error": "This kind missed its lab check for levels, sites and ionisation energies, and passed it for the type of doping. The levels were measured by tunnelling in Mo and W dichalcogenides on substrates, while these sheets are free, and are themselves uncertain by 0.1 to 0.35 eV. With spin–orbit shifts added, HSE06's one-electron levels missed 21 measured depths by 0.30 eV on average (14% of the gap, against a mark of 10%), mostly by being shallower, and ordered 87% of clearly different pairs rightly. Its charge transition levels missed 12 by 0.29 eV (15%), the screened hybrid's by 0.27 (14%), and both ordered only 55% rightly. HSE06 had the measured type of doping in 24 of 26 cases, and the site, shape or spin in 10 of 14, some of them measured on thicker crystals, and two hosts' ionisation energies missed by 3% on average. Before doubtful measurements were set aside those were 25 of 29, 10 of 15 and, for three hosts, 6%. No formation energy was checked against a measurement. In r²SCAN+rVV10, and mostly in Mo and W dichalcogenides, a cell about twice as large moved formation energies and levels by 0.02 eV on average (under 1% of the mean energy or gap), though a shallow carrier's can move by 0.2. In that functional VASP repeated 49 formation energies to 0.02 eV on average (0.7% of their mean size), and 99 levels to under 0.01 eV (0.3% of the gap). In 59 cases from across this kind, a search with three times the starts found an HSE06 state that was over 0.1 eV lower (4% of a typical gap) at 10 of 195 charges, by up to 0.85 eV, though at none in a Mo or W dichalcogenide.", "definitions": "A defect counts as named while its guests stay near their sites and no other atom leaves its own by most of a bond. Other defects of the same atoms, such as swaps, weren't searched in full. Charge transition levels are thermodynamic, between the lowest shapes and spins found at each charge, and include the weakly screened energy of charging a sheet in vacuum. Of the band gaps, only the screened hybrid's and G₀W₀'s have that energy too, so a level just beyond another method's edge (a negative depth) can be inside a free sheet's gap. The screened hybrid's depths can be a few tenths of an eV too large, as its gap is mostly wider than G₀W₀'s and lacks spin–orbit coupling. A substrate or a dielectric would narrow the gap, and make donors and acceptors shallower. A carrier spreads over the cell if its mean weight on the outer half of the atoms is over 60% of that on all. A charge that is only such a carrier isn't counted, and a method that doesn't hold a charge has no value for its levels. A defect that is positive at mid-gap acts as a donor, and one that is negative as an acceptor, while a neutral one may still be a deep trap. There two charges are given where a level lies within 0.1 eV, and a neutral defect's spread carrier counts as given up. The screening length is 2π times the in-plane polarisability. One-electron levels are Kohn–Sham eigenvalues above that method's valence band, aligned by the far atoms with no charge correction. They're among the ten bands on either side of the last filled one, less those that spread over the cell. Without spin or spin–orbit coupling each holds two electrons. HSE06's solid reservoirs have r²SCAN+rVV10's cells, which are scaled to its own minimum unless they hold layers, chains or molecules. In a limit that is rich in one of the host's elements, the monolayer sets the other's, and no further compound is considered. A method in which the monolayer is unstable against its elements has no such limits. Heights count from the bent sheet, and nearest atoms are in Å from the defect's middle, with z along the normal. Moments are Hirshfeld's. A small v is a vacancy.", "notes": ["HSE06 suits metals poorly, so its formation energies that rest on metallic vanadium are less sure, though the levels don't rest on that. In HSE06, r²SCAN+rVV10 and rev-vdW-DF2 that metal has a cohesion of about 3.5, 4.9 and 5.6 eV an atom.", "In HSE06 and r²SCAN+rVV10 neutral V_i is metastable, since the same atoms are lower as another defect, which is described at the end. No barrier between them was calculated, and no other neutral value is of that form.", "In r²SCAN+rVV10 the level to the charge +2 lies well inside the valence band, and isn't listed.", "At the charge -2, r²SCAN+rVV10 didn't hold a further electron at the defect, though a run held it with the same atoms as another defect.", "This interstitial is highly metastable, and pushes one of the host's atoms off its site at only some charges. Each form is the lowest that stayed inside the sheet, so its levels and its stable and mid-gap charges may join different centres, and depend on which forms count."], "host_values": {"lattice_constants_Å": {"HSE06": [3.15], "r²SCAN+rVV10": [3.172], "rev-vdW-DF2": [3.17]}, "bonds_in_HSE06_Å": {"Mo–S": [2.39]}, "band_gap_eV": {"HSE06": 2.22, "screened hybrid": 2.75, "r²SCAN+rVV10": 1.77, "rev-vdW-DF2": 1.73, "r²SCAN+rVV10 with spin–orbit coupling": 1.73, "G₀W₀ from r²SCAN, on HSE06's structure": 2.49}, "valence_band_from_the_vacuum_eV": {"HSE06": -6.38, "screened hybrid": -6.66, "r²SCAN+rVV10": -6.16, "rev-vdW-DF2": -6.16, "r²SCAN+rVV10 with spin–orbit coupling": -6.12}, "static_screening_length_in_r²SCAN+rVV10_Å": 42.2, "formation_energy_eV_per_formula_unit": {"HSE06": -2.92, "r²SCAN+rVV10": -2.78, "rev-vdW-DF2": -2.68}}, "formation_energy_when_neutral_eV": {"caution": "Some of these results are doubtful; see the notes after them.", "from non-magnetic bcc V": {"HSE06": 3.47, "r²SCAN+rVV10": 3.47, "rev-vdW-DF2": 3.53}, "notes_on_the_results": {"caution": ["At the charge 0 the same atoms were 1.5 eV lower as another defect, in HSE06, which isn't counted."]}}, "energy_released_as_the_free_neutral_atom_joins_the_sheet_eV": {"HSE06": 0.05, "r²SCAN+rVV10": 1.44, "rev-vdW-DF2": 2.04}, "charge_with_the_Fermi_level_at_mid_gap": {"HSE06": "0", "screened hybrid": "0", "r²SCAN+rVV10": "0", "rev-vdW-DF2": "0"}, "charges_stable_within_the_gap": {"HSE06": [1, 0, -1], "screened hybrid": [1, 0, -1]}, "charge_transition_levels": [{"transition": "(+1/0)", "caution": "Some of these results are doubtful; see the notes after them.", "from_the_vacuum_eV": {"HSE06": -5.65, "screened hybrid": -5.88, "r²SCAN+rVV10": -5.85, "rev-vdW-DF2": -5.96, "r²SCAN+rVV10 with spin–orbit coupling": -5.84}, "above_the_valence_band_eV": {"HSE06": 0.73, "screened hybrid": 0.77, "r²SCAN+rVV10": 0.31, "rev-vdW-DF2": 0.2, "r²SCAN+rVV10 with spin–orbit coupling": 0.29}, "below_the_conduction_band_eV": {"HSE06": 1.49, "screened hybrid": 1.98, "r²SCAN+rVV10": 1.45, "rev-vdW-DF2": 1.53, "r²SCAN+rVV10 with spin–orbit coupling": 1.44}, "notes_on_the_results": {"caution": ["At the charge 0 the same atoms were 1.5 eV lower as another defect, in HSE06, which isn't counted."]}}, {"transition": "(0/-1)", "caution": "Some of these results are doubtful; see the notes after them.", "from_the_vacuum_eV": {"HSE06": -4.99, "screened hybrid": -4.99, "r²SCAN+rVV10": -4.97, "rev-vdW-DF2": -5.02, "r²SCAN+rVV10 with spin–orbit coupling": -4.97}, "above_the_valence_band_eV": {"HSE06": 1.39, "screened hybrid": 1.67, "r²SCAN+rVV10": 1.19, "rev-vdW-DF2": 1.14, "r²SCAN+rVV10 with spin–orbit coupling": 1.16}, "below_the_conduction_band_eV": {"HSE06": 0.83, "screened hybrid": 1.09, "r²SCAN+rVV10": 0.58, "rev-vdW-DF2": 0.59, "r²SCAN+rVV10 with spin–orbit coupling": 0.57}, "notes_on_the_results": {"caution": ["At the charge 0 the same atoms were 1.5 eV lower as another defect, in HSE06, which isn't counted."]}}], "agreement_of_the_methods": "HSE06, r²SCAN+rVV10 and rev-vdW-DF2 agree on the sign of the formation energy from the elements, and span 0.06 eV, or 2% of the largest. HSE06, screened hybrid, r²SCAN+rVV10 and rev-vdW-DF2 agree on its charge at mid-gap. From the vacuum, the 4 functionals' (+1/0) levels span 0.31 eV, or 14% of HSE06's gap. From the vacuum, the 4 functionals' (0/-1) levels span 0.05 eV, or 2% of HSE06's gap.", "states": [{"charge": 1, "method": "HSE06", "net_spin_μB": 0, "structure": "One V lies in the sheet's middle plane, in a hollow, with 3 Mo at 2.26 Å and 6 S at 2.36 Å.", "Bader_charges_e": ["V +1.19"], "one_electron_levels_in_the_gap_eV": {"HSE06": ["1.82: empty, 54% on Mo, 29% on S, 17% on V", "2.04 (×2): empty, 59% on Mo, 29% on S, 12% on V", "2.11 (×2): empty, 76% on Mo, 22% on S"], "r²SCAN+rVV10 with spin–orbit coupling": ["1.37 (×4): empty", "1.41 (×2): empty", "1.62 (×4): empty"]}, "charge_correction_eV": 0.77, "nearest_atoms": ["V 0.00 0.00 0.00", "Mo 1.96 -1.13 0.00", "Mo 0.00 2.26 0.00", "Mo -1.96 -1.13 0.00", "S 1.57 0.91 1.51", "S 1.57 0.91 -1.51", "S -1.57 0.91 1.51", "S -1.57 0.91 -1.51", "S 0.00 -1.82 1.51", "S 0.00 -1.82 -1.51", "Mo -3.19 1.84 0.00", "Mo 3.19 1.84 0.00", "Mo 0.00 -3.69 0.00"], "next_states_found": [{"higher_by_eV": {"HSE06": 0.33}, "net_spin_μB": 0, "structure": "One V lies 1.10 Å from the sheet's middle plane, in line with a site of Mo along the normal, with 7 Mo at 2.00 and 3.39 (×6) Å and 3 S at 2.24 Å. Of the host's atoms, these have drawn apart: Mo–S from 2.39 to 3.40 Å (×3)."}, {"higher_by_eV": {"HSE06": 0.47}, "net_spin_μB": 2, "structure": "One Mo lies 1.07 Å along the normal from a site of Mo, with 1 V at 2.12 Å, 3 S at 2.27 Å and 6 Mo at 3.38 (×4) and 3.40 (×2) Å. From it, that site's other neighbours are 3 S at 3.49 Å. One V lies 1.05 Å along the normal from a site of Mo, with 7 Mo at 2.12, 3.38 (×4) and 3.40 (×2) Å and 3 S at 2.21 Å."}]}, {"charge": 0, "method": "HSE06", "net_spin_μB": 1, "structure": "One V lies 1.10 Å from the sheet's middle plane, in line with a site of Mo along the normal, with 7 Mo at 2.03 and 3.38 (×6) Å and 3 S at 2.23 Å. Of the host's atoms, these have drawn apart: Mo–S from 2.39 to 3.44 Å (×3).", "largest_moments_μB": ["Mo 0.14", "Mo 0.14", "Mo 0.14", "Mo 0.14", "Mo 0.14", "Mo 0.14", "Mo -0.06"], "Bader_charges_e": ["V +1.16"], "one_electron_levels_in_the_gap_eV": {"HSE06": ["0.28 (×2): up, filled, 64% on Mo, 25% on S, 11% on V", "0.58: up, filled, 59% on Mo, 38% on S", "0.36 (×2): down, filled, 64% on Mo, 25% on S, 10% on V", "1.20: down, empty, 60% on Mo, 37% on S"], "r²SCAN+rVV10 with spin–orbit coupling": ["0.26: filled", "0.31 (×2): filled", "0.37: filled", "0.52: filled", "0.81: empty"]}, "nearest_atoms": ["V 0.00 0.00 1.01", "Mo 0.00 0.00 -1.02", "S 0.00 2.13 1.68", "S 1.84 -1.06 1.68", "S -1.84 -1.06 1.68", "Mo 3.22 -0.04 -0.02", "Mo 1.64 -2.77 -0.02", "Mo 1.58 2.81 -0.02", "Mo -1.58 2.81 -0.02", "Mo -3.22 -0.04 -0.02", "Mo -1.64 -2.77 -0.02", "S 0.00 2.18 -1.72", "S 1.88 -1.09 -1.73", "S -1.89 -1.09 -1.72", "S 3.15 1.82 1.50", "S -3.15 1.82 1.50", "S 0.00 -3.64 1.50"], "next_states_found": [{"higher_by_eV": {"HSE06": 0.52}, "net_spin_μB": 1, "structure": "One V lies in the sheet's middle plane, in a hollow, with 5 Mo at 2.27, 2.29 (×2) and 3.65 (×2) Å and 6 S at 2.34 (×4) and 2.39 (×2) Å."}]}, {"charge": -1, "method": "HSE06", "net_spin_μB": 0, "structure": "One Mo lies 1.04 Å along the normal from a site of Mo, with 1 V at 2.05 Å, 3 S at 2.28 Å and 6 Mo at 3.38 Å. From it, that site's other neighbours are 3 S at 3.47 Å. One V lies 1.02 Å along the normal from a site of Mo, with 7 Mo at 2.05 and 3.37 (×6) Å and 3 S at 2.23 Å.", "Bader_charges_e": ["Mo +0.83", "V +1.19"], "one_electron_levels_in_the_gap_eV": {"HSE06": ["0.53 (×2): filled, 62% on Mo, 25% on S, 13% on V", "0.85: filled, 59% on Mo, 38% on S"], "r²SCAN+rVV10 with spin–orbit coupling": ["0.03 (×2): filled", "0.51 (×2): filled", "0.55 (×2): filled", "0.78 (×2): filled"]}, "charge_correction_eV": 0.75, "nearest_atoms": ["Mo 0.00 0.00 -1.06", "V 0.00 0.00 1.00", "S 0.00 2.11 1.70", "S 1.83 -1.06 1.70", "S -1.83 -1.05 1.70", "S 0.00 2.17 -1.76", "S 1.88 -1.09 -1.76", "S -1.88 -1.08 -1.76", "Mo 3.21 -0.03 -0.02", "Mo 1.58 2.80 -0.02", "Mo -3.21 -0.03 -0.02", "Mo -1.63 -2.77 -0.02", "Mo -1.58 2.80 -0.02", "Mo 1.63 -2.77 -0.02", "S 3.14 1.81 1.50", "S 0.00 -3.63 1.50", "S -3.15 1.81 1.50", "S 3.16 1.82 -1.54", "S -3.16 1.82 -1.54", "S 0.00 -3.65 -1.54"]}], "lowest_neutral_shapes_of_the_search": [{"method": "r²SCAN+rVV10, roughly, in the small cell", "above_the_lowest_eV": 0.0, "net_spin_μB": 1, "structure": "One V lies 1.12 Å from the sheet's middle plane, in line with a site of Mo along the normal, with 7 Mo at 2.07, 3.38 (×4) and 3.39 (×2) Å and 3 S at 2.22 Å. Of the host's atoms, these have drawn apart: Mo–S from 2.40 to 3.47 Å (×2) and Mo–S from 2.40 to 3.48 Å."}, {"method": "r²SCAN+rVV10, roughly, in the small cell", "above_the_lowest_eV": 0.68, "net_spin_μB": 1, "structure": "One Mo lies 1.60 Å along the normal and 0.84 Å sideways from a site of Mo, with 1 V at 2.24 Å, 4 S at 2.27 (×2), 2.41 and 2.65 Å and 2 Mo at 2.94 Å. From it, that site's other neighbours are 3 S at 3.59 (×2) and 4.34 Å. One V lies 0.45 Å along the normal from a site of Mo, with 7 Mo at 2.24, 3.17 (×2), 3.27 (×2) and 3.30 (×2) Å and 4 S at 2.25 (×2), 2.31 and 2.40 Å."}, {"method": "r²SCAN+rVV10, roughly, in the small cell", "above_the_lowest_eV": 0.84, "net_spin_μB": 1, "structure": "One V lies in the sheet's middle plane, in a hollow, with 5 Mo at 2.26, 2.29 (×2) and 3.67 (×2) Å and 6 S at 2.35 (×4) and 2.40 (×2) Å. Of the host's atoms, these have drawn together: Mo–Mo from 3.17 to 2.80 Å."}, {"method": "r²SCAN+rVV10, roughly, in the small cell", "above_the_lowest_eV": 0.94, "net_spin_μB": 1, "structure": "One Mo lies 0.62 Å along the normal and 0.92 Å sideways from a site of Mo, with 6 S at 2.29 (×2), 2.50, 2.64, 2.66 and 2.88 Å, 1 V at 2.32 Å and 4 Mo at 2.67 (×2) and 3.44 (×2) Å. From it, that site's other neighbours are 1 S at 4.39 Å. One V lies 1.13 Å along the normal and 0.53 Å sideways from a site of Mo, with 4 S at 2.17, 2.28 (×2) and 2.38 Å and 5 Mo at 2.32, 2.94 (×2), 3.46 and 3.49 Å. The sheet bends by 0.2 Å across the cell."}], "the_same_neutral_atoms_as_another_defect": {"lower_by_eV": {"HSE06": 1.5, "r²SCAN+rVV10": 1.01}, "method": "HSE06", "net_spin_μB": 5, "structure": "One V lies 1.31 Å beyond the sheet's outer plane of atoms, in line with a site of Mo along the normal, with 3 S at 2.30 Å and 1 Mo at 2.86 Å."}, "run_times": ["r²SCAN+rVV10 single point in our DFT code (48 atoms): 16 s on 4 vCPUs (AMD EPYC).", "r²SCAN+rVV10 rough relaxations of the search, up to eight in turn, in our DFT code, 22 runs (49 atoms): 138 to 1,723 s each on 4 vCPUs (AMD EPYC, Intel Xeon).", "relaxations with a learned potential, and not DFT (49 atoms): 9 s on one shared H100.", "relaxations with the learned potential PET-MAD, and not DFT (49 atoms): 99 s on 16 vCPUs (AMD EPYC).", "r²SCAN+rVV10 single point in our DFT code, 5 runs (108 to 109 atoms): 25 to 92 s each on 16 vCPUs (AMD EPYC, Intel Xeon).", "r²SCAN+rVV10 relaxation in our DFT code, 15 runs (109 atoms): 95 to 350 s each on 16 vCPUs (AMD EPYC, Intel Xeon).", "HSE06 single point in our DFT code (108 atoms): 13 s on one H200.", "HSE06 relaxation in our DFT code, 7 runs (109 atoms): 11 to 36 s each on one H200.", "r²SCAN+rVV10 search for a lower electronic state in our DFT code, 4 runs (109 atoms): 205 to 796 s each on 16 vCPUs (AMD EPYC, Intel Xeon).", "HSE06 search for a lower electronic state in our DFT code, 4 runs (109 atoms): 37 to 68 s each on one H200.", "screened hybrid single point in our DFT code (108 atoms): 22 s on one H200.", "screened hybrid single point with a search for a lower electronic state in our DFT code, 3 runs (109 atoms): 30 to 72 s each on one H200.", "rev-vdW-DF2 single point in our DFT code (108 atoms): 21 s on 16 vCPUs (AMD EPYC).", "rev-vdW-DF2 relaxation with a search for a lower electronic state in our DFT code, 3 runs (109 atoms): 59 to 125 s each on 16 vCPUs (AMD EPYC, Intel Xeon).", "r²SCAN+rVV10 spin–orbit single point in our DFT code (108 atoms): 10 s on one H200.", "r²SCAN+rVV10 spin–orbit single point with a search for a lower electronic state in our DFT code, 3 runs (109 atoms): 15 to 35 s each on one H200."]}